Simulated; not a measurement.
{"formula": "Sr8Ag2Au", "space_group": "C2/m", "property": "Mössbauer parameters", "of": {"nucleus": "197Au"}, "method": {"name": "r²SCAN", "program": "dft", "known_error": "Those of linear gold(I) were 11 to 38% too small, and those of square-planar gold(III) up to 1.9 mm/s off, most of all where the measured one is near zero."}, "notes": ["Spin–orbit coupling is left out, which can move the gradients at and beside Au. In our tests it moved some heavy elements' by next to nothing, and Bi's in Bi₂Se₃ by over half.", "The line was fitted to shifts from −1.47 to +2.45 mm/s, so one outside that range may be further off."], "structure": {"cell": {"a": 13.777, "b": 9.902, "c": 7.569, "beta": 107.9}, "sites": [["Sr", "4i", 0.1327, 0, 0.7417], ["Sr", "4i", 0.4205, 0, 0.2239], ["Sr", "8j", 0.1471, 0.2073, 0.2472], ["Ag", "4i", 0.3162, 0, 0.5538], ["Au", "2a", 0, 0, 0]], "relaxed_in": "r²SCAN", "starting_structure": "a calculated one from the Alexandria database"}, "values": {"sites": {"Au": {"isomer_shift_mm_per_s": null, "quadrupole_splitting_mm_per_s": 0.64, "Vzz_1e21_V_per_m2": 5.71, "asymmetry": 0.61, "Vzz_axis": "at 57° to its shortest bond (to Sr)"}}}, "ground_state": {"method": "r²SCAN", "program": "dft", "energy_above_hull_meV_per_atom": null, "magnetic_order": "none", "kind_of_order_is_decided_in_this_method": false}, "notes_on_the_results": {"notes": ["The parameters are for atoms at rest. Velocities are for the γ ray of 77.3 keV. The splitting has the sign of eQVzz, for the ground level's tabulated quadrupole moment Q of +547 mb (Stone, IAEA, INDC(NDS)-0833, 2021).", "At Au the isomer shift comes out as +8.70 mm/s.", "At Au, a coarser mesh of k-points changes the quadrupole splitting by 0.04 mm/s.", "By Löwdin's projections in the DFT code, Au's d orbitals hold 9.66 electrons, and dxy + dx²−y² − (dxz + dyz)/2 − dz² is +0.01, with z along the axis of Vzz. These counts move charge from anions to cations, so they compare only between sites with like neighbours, and to about 0.03 electron. A positive imbalance makes Vzz more positive, but uneven p orbitals, which aren't counted, often outweigh it.", "The isomer shift is against a source in Pt, from the density at the nucleus by a straight line that is fitted to the measured shifts of 12 sites. It misses those by nearly a fifth of their range, so the shift isn't given as a value.", "The remaining notes are on the crystal's structure and ground state.", "We don't give the energy above the hull, which is in doubt."]}, "run_times": {"this_property": ["r²SCAN single point with electric field gradients (11 atoms, 441 k-points): 2.1 min on 4 vCPUs (Intel Xeon).", "r²SCAN single point with electric field gradients on a coarser k-mesh as a check (11 atoms, 175 k-points): 69 s on 4 vCPUs (Intel Xeon).", "r²SCAN single point (11 atoms, 175 k-points): 17 s on 16 vCPUs (AMD EPYC).", "Together these used 17 vCPU-minutes."]}}